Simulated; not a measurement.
{"series": "the O vacancy + H₂ → 2 H on its cations, at the vacancy that O65 leaves in a stack of amorphous HfO₂ on amorphous InGa₃Zn₂O₈, and in stacks made from the same glass, by the channel's share of In among In and Ga", "what_changes": "the channel's share of In among In and Ga, and with it the glass's own bonds and built-in field, as it rearranged when its cations were replaced. So a change between members is partly an accident of this small cell, and needn't have the sign of the mean over a film", "about": "These values are gathered from the members' own records, and the series may have further members that aren't given here. A pair of members is compared in the methods that have both. The methods disagree on it if two put it in opposite orders, each by more than any stated margin, and it's otherwise too close to tell if one is within that margin. Signs are counted likewise. A percentage is null where the mean size is within the margin. Agreement between methods doesn't show that they're right.", "quantities": [{"quantity": "the barrier from the start, in eV", "methods_and_checks": ["Plane-wave PAW DFT, with waves that fade out about a cutoff of 510 eV and end at 561, the one k-point (¼, ¼, ¼) and 0.01 eV of Gaussian smearing. A learned potential proposed each route, and r²SCAN and HSE06 each relaxed its ends and its elastic band, unless a member's note says otherwise. The other hybrids are single points on HSE06's path, and the other functionals on r²SCAN's. Each member has its own lowest route, so the partner atoms can differ, as well as what the series changes. A route has a start and an end. Each is this route's own local minimum, with the reactants or the products side by side, and their lowest form can lie well under it. A site alone was relaxed once from the clean stack's structure, with no search for lower forms. Against 10 measured activation energies of H₂'s reaction with dangling bonds and of the H's loss, with zero-point terms, HSE06 was 0.35 eV off on average (16% of their size). That missed our marks, but beat predicting no change between like cases. The others' mean misses were: HISS 0.36 eV (17%), r²SCAN 0.39 eV (18%). At the Si and Ge of a channel, its barriers counted from H₂ in the gas were on average 0.33 eV too low (21%), and its energies to free an H atom 0.48 eV too high (18%). Some of the measured barriers count from H₂ dissolved in the oxide, which could move that first error by 0.1 eV (6%) either way. Those are all in Si, SiGe, SiC or SiO₂, and no other material's, passivant's or step's energy was checked."], "members": [{"member": "25%: a vacancy of O, with amorphous InGa₃Zn₂O₈", "note": "In HSE06 and r²SCAN the program warned that an end may lie above its minimum, which would make the barrier from it too low. In HSE06 the path dips at least 0.08 eV under its start on that side of the top, so the barrier from that dip is higher. The two paths differ in whether Ga19–O121 and Zn52–O124 change, so some of the functionals' spread may come from that.", "HSE06": 0.71, "HISS": 0.89, "r²SCAN": 0.59, "r²SCAN+rVV10": 0.59, "RPBE": 0.54}, {"member": "50%: a vacancy of O, with amorphous InGaZnO₄", "note": "In HSE06 and r²SCAN the program warned that an end may lie above its minimum, which would make the barrier from it too low. In HSE06 the path passes a well of at least 0.40 eV, so it is more than one step, and only one of its tops was climbed. In HSE06 the path dips at least 0.12 eV under its end on that side of the top, so the barrier from that dip is higher. In r²SCAN the path passes a well of at least 0.62 eV, so it is more than one step, and only one of its tops was climbed. In r²SCAN the path dips at least 0.59 eV under its start on that side of the top, so the barrier from that dip is higher. In r²SCAN the path dips at least 0.06 eV under its end on that side of the top, so the barrier from that dip is higher. In r²SCAN another route's start, with the reactants placed otherwise, lies 0.41 eV under this one's, so the barrier from there is that much higher. In r²SCAN another route's end, with the products placed otherwise, lies 0.14 eV under this one's, so the barrier from there is that much higher. An H lies between its bonds at only one of HSE06's and r²SCAN's tops. So r²SCAN's zero-point terms may not suit the hybrids' barriers, and neither the hybrids' rates nor an isotope ratio is given.", "HSE06": 0.23, "HISS": 0.25, "r²SCAN": 0.2, "r²SCAN+rVV10": 0.23, "RPBE": 0.49}], "agreement": {"margin": 0.05, "all methods": {"on_each_member's_sign": {"agree": 2, "disagree": 0}, "on_each_pair's_order": {"agree": 0, "disagree": 0, "too_close_to_tell": 1}}, "HISS against HSE06": {"on_each_member's_sign": {"agree": 2, "disagree": 0}, "on_each_pair's_order": {"agree": 1, "disagree": 0}, "mean_difference": 0.1, "mean_absolute_difference_as_percent_of_the_mean_size": 21.3, "mean_absolute_difference_in_changes_between_members_as_percent_of_their_mean_size": 33.3}, "r²SCAN against HSE06": {"on_each_member's_sign": {"agree": 2, "disagree": 0}, "on_each_pair's_order": {"agree": 1, "disagree": 0}, "mean_difference": -0.075, "mean_absolute_difference_as_percent_of_the_mean_size": 16.0, "mean_absolute_difference_in_changes_between_members_as_percent_of_their_mean_size": 18.8}, "r²SCAN+rVV10 against HSE06": {"on_each_member's_sign": {"agree": 2, "disagree": 0}, "on_each_pair's_order": {"agree": 1, "disagree": 0}, "mean_difference": -0.06, "mean_absolute_difference_as_percent_of_the_mean_size": 12.8, "mean_absolute_difference_in_changes_between_members_as_percent_of_their_mean_size": 25.0}, "RPBE against HSE06": {"on_each_member's_sign": {"agree": 2, "disagree": 0}, "on_each_pair's_order": {"agree": 0, "disagree": 0, "too_close_to_tell": 1}, "mean_difference": 0.045, "mean_absolute_difference_as_percent_of_the_mean_size": 45.7, "mean_absolute_difference_in_changes_between_members_as_percent_of_their_mean_size": 89.6}}}, {"quantity": "the reverse barrier, in eV", "methods_and_checks": ["Plane-wave PAW DFT, with waves that fade out about a cutoff of 510 eV and end at 561, the one k-point (¼, ¼, ¼) and 0.01 eV of Gaussian smearing. A learned potential proposed each route, and r²SCAN and HSE06 each relaxed its ends and its elastic band, unless a member's note says otherwise. The other hybrids are single points on HSE06's path, and the other functionals on r²SCAN's. Each member has its own lowest route, so the partner atoms can differ, as well as what the series changes. A route has a start and an end. Each is this route's own local minimum, with the reactants or the products side by side, and their lowest form can lie well under it. A site alone was relaxed once from the clean stack's structure, with no search for lower forms. Against 10 measured activation energies of H₂'s reaction with dangling bonds and of the H's loss, with zero-point terms, HSE06 was 0.35 eV off on average (16% of their size). That missed our marks, but beat predicting no change between like cases. The others' mean misses were: HISS 0.36 eV (17%), r²SCAN 0.39 eV (18%). At the Si and Ge of a channel, its barriers counted from H₂ in the gas were on average 0.33 eV too low (21%), and its energies to free an H atom 0.48 eV too high (18%). Some of the measured barriers count from H₂ dissolved in the oxide, which could move that first error by 0.1 eV (6%) either way. Those are all in Si, SiGe, SiC or SiO₂, and no other material's, passivant's or step's energy was checked."]}, {"quantity": "the reaction energy, in eV", "methods_and_checks": ["Plane-wave PAW DFT, with waves that fade out about a cutoff of 510 eV and end at 561, the one k-point (¼, ¼, ¼) and 0.01 eV of Gaussian smearing. A learned potential proposed each route, and r²SCAN and HSE06 each relaxed its ends and its elastic band, unless a member's note says otherwise. The other hybrids are single points on HSE06's path, and the other functionals on r²SCAN's. Each member has its own lowest route, so the partner atoms can differ, as well as what the series changes. A route has a start and an end. Each is this route's own local minimum, with the reactants or the products side by side, and their lowest form can lie well under it. A site alone was relaxed once from the clean stack's structure, with no search for lower forms. Against 10 measured activation energies of H₂'s reaction with dangling bonds and of the H's loss, with zero-point terms, HSE06 was 0.35 eV off on average (16% of their size). That missed our marks, but beat predicting no change between like cases. The others' mean misses were: HISS 0.36 eV (17%), r²SCAN 0.39 eV (18%). At the Si and Ge of a channel, its barriers counted from H₂ in the gas were on average 0.33 eV too low (21%), and its energies to free an H atom 0.48 eV too high (18%). Some of the measured barriers count from H₂ dissolved in the oxide, which could move that first error by 0.1 eV (6%) either way. Those are all in Si, SiGe, SiC or SiO₂, and no other material's, passivant's or step's energy was checked."], "members": [{"member": "25%: a vacancy of O, with amorphous InGa₃Zn₂O₈", "note": "In HSE06 and r²SCAN the program warned that an end may lie above its minimum, which would make the barrier from it too low. In HSE06 the path dips at least 0.08 eV under its start on that side of the top, so the barrier from that dip is higher. The two paths differ in whether Ga19–O121 and Zn52–O124 change, so some of the functionals' spread may come from that.", "HSE06": -0.57, "HISS": -0.76, "r²SCAN": -0.55, "r²SCAN+rVV10": -0.53, "RPBE": -0.11}, {"member": "50%: a vacancy of O, with amorphous InGaZnO₄", "note": "In HSE06 and r²SCAN the program warned that an end may lie above its minimum, which would make the barrier from it too low. In HSE06 the path passes a well of at least 0.40 eV, so it is more than one step, and only one of its tops was climbed. In HSE06 the path dips at least 0.12 eV under its end on that side of the top, so the barrier from that dip is higher. In r²SCAN the path passes a well of at least 0.62 eV, so it is more than one step, and only one of its tops was climbed. In r²SCAN the path dips at least 0.59 eV under its start on that side of the top, so the barrier from that dip is higher. In r²SCAN the path dips at least 0.06 eV under its end on that side of the top, so the barrier from that dip is higher. In r²SCAN another route's start, with the reactants placed otherwise, lies 0.41 eV under this one's, so the barrier from there is that much higher. In r²SCAN another route's end, with the products placed otherwise, lies 0.14 eV under this one's, so the barrier from there is that much higher. An H lies between its bonds at only one of HSE06's and r²SCAN's tops. So r²SCAN's zero-point terms may not suit the hybrids' barriers, and neither the hybrids' rates nor an isotope ratio is given.", "HSE06": -0.55, "HISS": -0.8, "r²SCAN": -0.49, "r²SCAN+rVV10": -0.46, "RPBE": -0.12}], "agreement": {"margin": 0.05, "all methods": {"on_each_member's_sign": {"agree": 2, "disagree": 0}, "on_each_pair's_order": {"agree": 0, "disagree": 0, "too_close_to_tell": 1}}, "HISS against HSE06": {"on_each_member's_sign": {"agree": 2, "disagree": 0}, "on_each_pair's_order": {"agree": 0, "disagree": 0, "too_close_to_tell": 1}, "mean_difference": -0.22, "mean_absolute_difference_as_percent_of_the_mean_size": 39.3, "mean_absolute_difference_in_changes_between_members_as_percent_of_their_mean_size": null}, "r²SCAN against HSE06": {"on_each_member's_sign": {"agree": 2, "disagree": 0}, "on_each_pair's_order": {"agree": 0, "disagree": 0, "too_close_to_tell": 1}, "mean_difference": 0.04, "mean_absolute_difference_as_percent_of_the_mean_size": 7.1, "mean_absolute_difference_in_changes_between_members_as_percent_of_their_mean_size": null}, "r²SCAN+rVV10 against HSE06": {"on_each_member's_sign": {"agree": 2, "disagree": 0}, "on_each_pair's_order": {"agree": 0, "disagree": 0, "too_close_to_tell": 1}, "mean_difference": 0.065, "mean_absolute_difference_as_percent_of_the_mean_size": 11.6, "mean_absolute_difference_in_changes_between_members_as_percent_of_their_mean_size": null}, "RPBE against HSE06": {"on_each_member's_sign": {"agree": 2, "disagree": 0}, "on_each_pair's_order": {"agree": 0, "disagree": 0, "too_close_to_tell": 1}, "mean_difference": 0.445, "mean_absolute_difference_as_percent_of_the_mean_size": 79.5, "mean_absolute_difference_in_changes_between_members_as_percent_of_their_mean_size": null}}}]}